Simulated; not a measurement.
{"step": "a step that breaks Hf47–O147, Hf48–O118 and O262–H264 and forms Hf48–O147 and O196–H264, which the search gave in place of Si–O + H₂O → Si–OH + H–O", "site": "one of the stack's own Si–O bonds", "place": "0.6 Å into the amorphous SiO₂ from interface 1, orthorhombic Hf₀.₅Zr₀.₅O₂(100) under amorphous SiO₂", "stack": "orthorhombic Hf₀.₅Zr₀.₅O₂(100) on amorphous SiO₂", "model": "The clean cell has 261 atoms and is 11.3 × 11.3 Å in the plane. It repeats 13 Å of orthorhombic Hf₀.₅Zr₀.₅O₂ and 13 Å of amorphous SiO₂, with no vacuum. The periodic stack has 13 Å of orthorhombic Hf₀.₅Zr₀.₅O₂(100), at its own lattice, and 13 Å of amorphous SiO₂, with two abrupt interfaces and no hydrogen. The crystal's longest axis is normal to the interfaces, so it is polarised along them, and not across them. The glass was melted and quenched between the crystal's faces, with springs to keep the crystal whole, on the learned potential NEP89, and then annealed on the learned potential PET-MAD, while a restraint kept the layers from polarising along the normal. This one was chosen from 8 that r²SCAN relaxed, by their energies, gaps, built-in fields and odd coordinations. It was made with Hf, of which Zr then replaced half, in an ordered pattern. r²SCAN aged it by keeping whichever of 252 local disturbances lowered it, and relaxed its atoms and its period. It is one model of many possible local structures.", "method": "Plane-wave PAW DFT in our DFT code, with waves that fade out about a cutoff of 510 eV and end at 561, the one k-point (¼, ¼, ¼) and 0.01 eV of Gaussian smearing. A model of springs sketched routes for this step, with its possible partners and the sides from which they meet. PET-MAD and another learned potential followed those, and proposed 3 routes. The meta-GGA r²SCAN took a single point at each one's top, and relaxed the ends of each, with all atoms free in a fixed lattice. It ran a climbing-image nudged elastic band of five inner images on 2 of them, and the one with about the lowest top is given, with a preference for the named bonds and for low ends. The screened hybrid HSE06 then relaxed that route's ends and band again. The values in the double range-separated hybrid HISS are single points on HSE06's structures. The values in r²SCAN+rVV10 and the GGA RPBE are single points on r²SCAN's structures. The periodic images of each stage's fitted dipole are removed by this study's own model of layered dielectrics. Every functional's start, top and end were solved with a search for lower electronic states. This is one step at one site of one model, and another mechanism can be lower. The energies have no vibrations, tunnelling or temperature.", "known_errors": "Against 10 measured activation energies of H₂'s reaction with dangling bonds and of the H's loss, with zero-point terms, HSE06 was 0.35 eV off on average (16% of their size). That missed our marks, but beat predicting no change between like cases. The others' mean misses were: HISS 0.36 eV (17%), r²SCAN 0.39 eV (18%). At the Si and Ge of a channel, its barriers counted from H₂ in the gas were on average 0.33 eV too low (21%), and its energies to free an H atom 0.48 eV too high (18%). Some of the measured barriers count from H₂ dissolved in the oxide, which could move that first error by 0.1 eV (6%) either way. Those are all in Si, SiGe, SiC or SiO₂, and no other material's, passivant's or step's energy was checked. In 162 cases drawn at random, a wider search from another seed found a top over 0.1 eV lower in r²SCAN for 11, by up to 1.05 eV (65% of its barrier). In 124 cases, VASP's r²SCAN barrier on the same structures differed by 0.01 eV on average (0.9%).", "notes": ["The path was begun for the named step, so a more direct one between these ends can be much lower.", "In HSE06 and r²SCAN the step between the relaxed ends differs from its name, as Si159–O196 is bonded at both ends and Si159–O262 is parted at both ends.", "In HSE06 and r²SCAN no part of the molecule ends on the bond's own Si159."], "conventions": "The reaction energy is the end's less the start's. Each is this route's own local minimum, with the reactants or the products side by side, and their lowest form can lie well under it. Atoms keep their numbers in the clean stack, but for added ones and the site's own H, which follow those, and z runs across the layers. Each near atom is given in one periodic image, so a bond may cross the cell's edge. An IAO charge is an atom's charge in our DFT code's intrinsic atomic orbitals.", "bonds_in_HSE06": {"broken": ["Hf47–O147", "Hf48–O118", "O262–H264"], "formed": ["Hf48–O147", "O196–H264"]}, "barrier_eV": {"HSE06": 1.87, "HISS": 1.93, "r²SCAN": 1.84, "r²SCAN+rVV10": 1.83, "RPBE": 1.98}, "reverse_barrier_eV": {"HSE06": 0.4, "HISS": 0.41, "r²SCAN": 0.35, "r²SCAN+rVV10": 0.34, "RPBE": 0.43}, "reaction_energy_eV": {"HSE06": 1.48, "HISS": 1.53, "r²SCAN": 1.48, "r²SCAN+rVV10": 1.49, "RPBE": 1.55}, "eV over the neutral site alone and H₂O in the gas": {"start": {"HSE06": -0.87, "HISS": -0.95, "r²SCAN": -1.05, "r²SCAN+rVV10": -1.26, "RPBE": -0.47}, "top": {"HSE06": 1.0, "HISS": 0.99, "r²SCAN": 0.79, "r²SCAN+rVV10": 0.57, "RPBE": 1.51}, "end": {"HSE06": 0.6, "HISS": 0.58, "r²SCAN": 0.44, "r²SCAN+rVV10": 0.23, "RPBE": 1.08}}, "agreement_of_the_functionals": {"spread_of_the_barrier": "0.15 eV, or 8% of HSE06's barrier", "all_give_the_reaction_energy_one_sign": true}, "paths": {"HSE06": {"distance_along_it_angstrom": [0.0, 1.2, 2.23, 3.42, 4.61, 5.64, 6.56], "uncorrected_energy_eV": [0.0, 0.28, 0.27, 1.07, 1.87, 1.7, 1.47], "lengths_angstrom": {"Hf47–O147": [2.18, 2.72, 3.12, 3.09, 3.05, 3.14, 3.18], "Hf48–O118": [2.19, 2.44, 3.01, 3.02, 3.05, 3.06, 3.05], "Hf48–O147": [3.35, 2.68, 2.2, 2.2, 2.19, 2.18, 2.18], "Si159–O262": [3.61, 3.38, 3.22, 3.07, 2.81, 2.91, 3.14], "O196–H264": [3.47, 3.25, 3.06, 2.27, 1.13, 0.98, 1.02], "O262–H264": [0.99, 1.0, 1.01, 0.97, 1.31, 2.24, 3.14]}}, "r²SCAN": {"distance_along_it_angstrom": [0.0, 1.14, 2.17, 3.56, 4.72, 5.73, 6.59], "uncorrected_energy_eV": [0.0, 0.24, 0.28, 1.12, 1.83, 1.68, 1.48], "lengths_angstrom": {"Hf47–O147": [2.19, 2.61, 3.1, 3.08, 3.05, 3.14, 3.16], "Hf48–O118": [2.2, 2.35, 2.93, 2.96, 2.99, 3.0, 2.98], "Hf48–O147": [3.35, 2.79, 2.23, 2.21, 2.21, 2.19, 2.19], "Si159–O262": [3.62, 3.39, 3.25, 3.04, 2.82, 2.91, 3.08], "O196–H264": [3.47, 3.26, 3.09, 2.22, 1.12, 0.98, 1.03], "O262–H264": [0.99, 1.0, 1.01, 0.97, 1.34, 2.26, 3.08]}}}, "hydrogen's_vibrations_in_r²SCAN": {"moving_atoms_with_all_others_held": ["H264"], "harmonic_modes_per_cm": {"start": [888, 1265, 3163], "top": [738, 1121, 1807], "end": [976, 1437, 2452]}, "note": "The top's unstable mode needs atoms that are held here, so it isn't among these, and the top's zero-point term keeps a mode too many.", "zero_point_energy_to_add_eV": {"barrier": {"H": -0.102, "D": -0.072}, "reverse_barrier": {"H": -0.074, "D": -0.053}, "reaction_energy": {"H": -0.028, "D": -0.02}}}, "rates": {"about": "Estimates as (kT/h) exp(−barrier/kT), with any zero-point term above, and with no entropy or tunnelling. They are for atoms that already lie as at that end, so the supply of a reactant isn't in them. A barrier under 0.15 eV has none, nor has a path with no top between its ends, or an end that is held or that lies over a dip. The isotope ratio is from the harmonic partition functions of the modes above. An error of 0.1 eV is a factor of 18 at 125 °C, and of 6 at 400 °C.", "forward at 125 °C": {"log10_per_second": {"HSE06": -9.5, "HISS": -10.2, "r²SCAN": -9.1, "r²SCAN+rVV10": -9.0, "RPBE": -10.9}, "spread_in_decades": 1.9, "rate_over_that_with_D_for_every_moving_H": 2.3}, "forward at 400 °C": {"log10_per_second": {"HSE06": -0.1, "HISS": -0.5, "r²SCAN": 0.1, "r²SCAN+rVV10": 0.2, "RPBE": -0.9}, "spread_in_decades": 1.1, "rate_over_that_with_D_for_every_moving_H": 1.5}, "reverse at 125 °C": {"log10_per_second": {"HSE06": 8.8, "HISS": 8.7, "r²SCAN": 9.4, "r²SCAN+rVV10": 9.6, "RPBE": 8.4}, "spread_in_decades": 1.2, "rate_over_that_with_D_for_every_moving_H": 1.8}, "reverse at 400 °C": {"log10_per_second": {"HSE06": 10.7, "HISS": 10.6, "r²SCAN": 11.1, "r²SCAN+rVV10": 11.2, "RPBE": 10.5}, "spread_in_decades": 0.7, "rate_over_that_with_D_for_every_moving_H": 1.3}}, "electrons_in_HSE06": {"gap of orthorhombic Hf₀.₅Zr₀.₅O₂, eV": 5.57, "start": {"iao_charges": {"O262": -0.66, "H263": 0.44, "H264": 0.41, "Si159": 1.76, "O196": -0.83}}, "top": {"iao_charges": {"O262": -0.74, "H263": 0.43, "H264": 0.37, "Si159": 1.77, "O196": -0.84}}, "end": {"iao_charges": {"O262": -0.84, "H263": 0.41, "H264": 0.37, "Si159": 1.79, "O196": -0.77}}}, "ends_in_HSE06": {"start": [{"atom": "O262", "bonds_angstrom": {"H263": 0.965, "H264": 0.987, "Si187": 1.896}, "bond_angles_degrees": [107.3, 108.9, 111.2]}, {"atom": "H263", "bonds_angstrom": {"O262": 0.965}}, {"atom": "H264", "bonds_angstrom": {"O262": 0.987}}, {"atom": "Si159", "bonds_angstrom": {"O135": 1.587, "O237": 1.622, "O138": 1.627, "O196": 1.674}, "bond_angles_degrees": [95.2, 99.3, 104.6, 115.0, 119.1, 122.5]}, {"atom": "O196", "bonds_angstrom": {"Si159": 1.674, "Hf50": 2.1, "Zr43": 2.112}, "bond_angles_degrees": [95.3, 111.2, 146.4]}], "end": [{"atom": "O262", "bonds_angstrom": {"H263": 0.959, "Si187": 1.633}, "bond_angles_degrees": [111.9]}, {"atom": "H263", "bonds_angstrom": {"O262": 0.959}}, {"atom": "H264", "bonds_angstrom": {"O196": 1.02}}, {"atom": "Si159", "bonds_angstrom": {"O138": 1.576, "O135": 1.582, "O237": 1.617, "O196": 1.765}, "bond_angles_degrees": [92.8, 97.2, 109.0, 114.3, 119.3, 121.7]}, {"atom": "O196", "bonds_angstrom": {"H264": 1.02, "Si159": 1.765, "Zr43": 2.282, "Hf50": 2.3}, "bond_angles_degrees": [91.0, 91.4, 98.7, 107.6, 118.8, 151.2]}]}, "near_atoms_in_HSE06_angstrom": {"start": {"H264": [0.38, 1.55, 1.49], "O196": [-0.89, -0.4, -1.08], "O262": [1.37, 1.58, 1.52], "H263": [1.65, 0.96, 2.2], "Si159": [-1.63, -0.09, 0.39], "O205": [0.69, 1.56, -0.85], "Si187": [2.12, 1.05, -0.14], "O237": [-0.99, -1.3, 1.27], "O147": [2.45, 0.14, -1.63], "O138": [-1.32, 1.25, 1.26], "Zr43": [0.6, 0.17, -2.46], "O145": [0.65, -2.78, -0.31], "Si154": [-0.73, -2.69, 0.48], "O239": [2.64, -0.31, 0.74], "O135": [-3.11, -0.35, -0.13], "O137": [-2.11, 2.02, -1.61], "O128": [0.77, -1.94, -2.85], "Hf50": [-2.66, -0.97, -2.06], "O242": [-2.01, -2.92, -0.61], "Hf48": [2.02, -3.18, -1.78], "O229": [-1.2, 3.65, 0.25], "Si176": [-2.05, 2.74, 1.23], "O199": [3.36, 2.03, -0.32], "O105": [-1.17, -0.42, -3.64], "O244": [-3.61, 2.47, 0.9], "O222": [2.19, -1.06, 4.24], "Hf47": [4.25, 1.31, -2.01], "O218": [3.9, 2.89, 3.55], "O118": [2.29, -4.78, -3.25]}, "top, those over 0.1 Å from the start": {"H264": [0.0, 0.0, 0.0], "O196": [-0.85, -0.28, -0.7], "O262": [0.81, 0.48, 0.9], "H263": [1.01, -0.12, 1.62], "Si159": [-1.93, -0.1, 0.64], "O205": [0.9, 1.61, -1.17], "Si187": [2.13, 0.68, -0.14], "O237": [-1.4, -1.38, 1.48], "O147": [2.08, -0.53, -1.33], "O138": [-1.68, 1.19, 1.53], "Zr43": [0.52, 0.16, -2.53], "O145": [0.54, -2.6, -0.03], "Si154": [-0.91, -2.68, 0.64], "O239": [3.06, -0.29, 0.92], "O135": [-3.26, -0.31, -0.17], "O137": [-2.04, 1.97, -1.67], "O128": [0.6, -2.01, -2.78], "Hf48": [1.96, -2.72, -1.44], "O229": [-1.11, 3.47, 0.27], "O199": [3.28, 1.76, -0.47], "O244": [-3.64, 2.63, 0.92], "Hf47": [4.38, 1.34, -2.07], "O118": [2.3, -4.96, -3.49]}, "end, those over 0.1 Å from the start": {"H264": [-0.19, -1.21, -0.58], "O196": [-0.83, -0.46, -0.83], "O262": [1.05, 1.05, 1.21], "H263": [1.32, 0.62, 2.02], "Si159": [-1.81, -0.1, 0.59], "O205": [0.83, 1.62, -1.15], "Si187": [2.07, 0.75, -0.03], "O237": [-1.37, -1.39, 1.47], "O147": [1.95, -0.53, -1.2], "O138": [-1.58, 1.2, 1.44], "Zr43": [0.53, 0.19, -2.54], "O145": [0.42, -2.53, -0.08], "Si154": [-0.98, -2.75, 0.7], "O239": [3.04, -0.31, 0.95], "O135": [-3.17, -0.28, -0.2], "O137": [-2.03, 1.92, -1.68], "O128": [0.61, -1.99, -2.8], "O242": [-2.12, -2.93, -0.52], "Hf48": [1.97, -2.69, -1.46], "O229": [-1.15, 3.54, 0.23], "O199": [3.25, 1.74, -0.52], "O244": [-3.63, 2.59, 0.9], "Hf47": [4.37, 1.33, -2.06], "O118": [2.3, -4.97, -3.48]}}, "other_routes_in_r²SCAN": ["Its top lies 0.00 eV over the given one's, and in it O147–Si187 also breaks, Si159–O196 doesn't change as named, Si187–O262 also forms and Si159–O262 doesn't change as named."], "run_times": ["r²SCAN relaxation in our DFT code (261 atoms): 148 s on 16 vCPUs (AMD EPYC).", "r²SCAN single point with a search for lower states in our DFT code, 4 runs (261 to 264 atoms): 239 to 1,033 s each on 16 vCPUs (AMD EPYC, Intel Xeon).", "sketches of the reaction's routes from a model of springs: 3 s on 2 vCPUs (AMD EPYC).", "searches for saddles and their ends with a learned potential, and not DFT (264 atoms): 117 s on one shared H100.", "r²SCAN single point in our DFT code, 3 runs (264 atoms): 55 to 77 s each on 16 vCPUs (AMD EPYC, Intel Xeon).", "r²SCAN relaxation of a reaction's end in our DFT code, 5 runs (264 atoms): 137 to 777 s each on 16 vCPUs (AMD EPYC, Intel Xeon).", "search of the reaction's routes with the learned potential PET-MAD (264 atoms): 1,479 s on 16 vCPUs (AMD EPYC).", "r²SCAN relaxation of a reaction's end in our DFT code (264 atoms): 20 s on one H100.", "r²SCAN elastic band in our DFT code, 2 runs (264 atoms): 2,130 to 4,832 s each on 16 vCPUs (AMD EPYC 9755, Intel Xeon 6975P-C).", "HSE06 relaxation in our DFT code (261 atoms): 552 s on 16 vCPUs (AMD EPYC).", "HSE06 single point with a search for lower states in our DFT code (261 atoms): 51 s on one H200.", "HSE06 relaxation of a reaction's end in our DFT code, 2 runs (264 atoms): 20 s each on one H100.", "HSE06 elastic band in our DFT code (264 atoms): 120 s on one H100.", "HSE06 single point with a search for lower states in our DFT code, 3 runs (264 atoms): 1,524 to 2,292 s each on 32 vCPUs (Intel Xeon).", "HISS single point with a search for lower states in our DFT code, 3 runs (264 atoms): 2,116 to 4,885 s each on 32 vCPUs (Intel Xeon).", "HISS single point with a search for lower states in our DFT code (261 atoms): 76 s on one H100.", "RPBE single point with a search for lower states in our DFT code, 4 runs (261 to 264 atoms): 118 to 141 s each on 16 vCPUs (AMD EPYC, AMD EPYC 9R45).", "r²SCAN+rVV10 single point with a search for lower states in our DFT code, 4 runs (261 to 264 atoms): 164 to 530 s each on 16 vCPUs (AMD EPYC 9755, AMD EPYC 9R45, Intel Xeon).", "r²SCAN displacements of hydrogen in our DFT code, 3 runs (264 atoms): 177 to 386 s each on 16 vCPUs (AMD EPYC 9R45, Intel Xeon 6975P-C)."]}